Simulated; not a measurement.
{"material": "Al₀.₂₅Ga₀.₇₅N/In₀.₃₁₂₅Al₀.₆₂₅Ga₀.₀₆₂₅N on GaN(10−10)", "family": "junctions of wurtzite nitrides and oxides", "design": {"substrate": "GaN", "face": "10-10", "first": "Al0.25Ga0.75N", "second": "In0.3125Al0.625Ga0.0625N"}, "junction": "Al₀.₂₅Ga₀.₇₅N/In₀.₃₁₂₅Al₀.₆₂₅Ga₀.₀₆₂₅N on GaN(10−10)", "substrate": "GaN", "face": "10-10", "method": "VASP 6.6.1, with our DFT code for larger cells. Each layer is strained to the substrate's lattice and relaxed in r²SCAN+rVV10. Its band edges are HSE06's, plus the shift that spin–orbit coupling gives the valence edge in r²SCAN. A superlattice of the two, relaxed in r²SCAN, lines them up. An alloy's conduction edge is the centre of its lowest unfolded valley. For the second layer, our DFT code then relaxed the small cell and several random ones of 256 atoms in r²SCAN+rVV10, under the same strain, and calculated their levels in HSE06. The random cells' mean edges take the place of the small cell's. They are lined up with that cell by the mean potential at their atoms. The two programs' energies are matched at the small cell's highest filled and lowest empty levels, and our DFT code's unfolded weights are scaled to match VASP's in the small cell. The superlattice, the spin–orbit shift and the structures that are shown are the small cell's.", "check_against_measurements": {"summary": "Against ten measured wurtzite junctions, all with GaN or ZnO as one side, changes in the barrier for holes were worse than predicting none. That comes from ScAlN on GaN, which missed a second-hand value (Jin et al., 2020, as quoted by Lonergan et al., 2026) by 0.79 eV. Our DFT code gives the same barrier within 0.01, and the cause is unchecked. Scandium was left out of these rules after that was seen. The other nine missed by 0.07 on average, where their measured barriers average only 0.11 and none is over 0.25, so they miss the bar too. Of four barriers for electrons, two came out at about half the measured value, and one at over twice it. Larger barriers are unchecked, and the gaps weren't scored.", "properties": {"barrier for electrons": {"bar": "missed, with only four measured junctions against the six needed, which were 0.18 eV off on barriers that average 0.33", "least_change_taken_as_resolved": "0.35 eV"}, "barrier for holes": {"bar": "missed, with an error in a change of 0.25 eV, or 0.09 without one junction with scandium, where predicting no change has 0.17 and the bar is half of that", "least_change_taken_as_resolved": "0.35 eV"}}, "failed": {"barrier for holes, counting one junction with scandium, which was then left out of the family": "an error in a change of 0.25 eV, against a bar of 0.09 and 0.17 for predicting no change"}}, "limits": "The atoms are at rest and the interfaces abrupt. Each layer is taken as coherent and uniform, whether or not it could be grown so. This method's gaps are mostly too small, by up to about 0.3 eV in cubic III–V compounds, 0.5 in cubic II–VI ones and 0.9 in ZnO, so it can close a narrow gap that is really open. In the second layer, the small cell lines indium up in a chain, which tends to lift and split its top valence levels. That is why the edges are from larger cells. The splitting and the structures that are shown, the superlattice's too, have the chain, and aren't the random alloy's. The random cells' standard errors are only from the scatter between them, and their edges aren't known to have converged with their size. In the second layer, the highest level of some random cells is a tail state with little of Γ's weight, and their band itself lies lower. The alloy of the first layer has only its small cell. An alloy's small cell can split its top valence bands without any strain, which lifts its valence edge. The small cell also mixes the valleys, so the conduction edge can lie 0.3 eV or more above the cell's lowest level, and is then uncertain by about 0.1. The check against measurements was made without the larger cells, so it doesn't test that step.", "definition": "A barrier is the step in energy that a carrier meets in passing from the first layer into the second, as the mean of the superlattice's two interfaces. For electrons it is the second layer's conduction edge less the first's, and for holes the first layer's valence edge less the second's.", "barriers_eV": {"HSE06": {"electrons": -0.495, "holes": 0.009}, "HSE06 with spin–orbit coupling": {"electrons": -0.495, "holes": 0.009}}, "alignment_as_calculated": "of type II, with electrons in the second layer and holes in the first, whose edges lie 3.12 eV apart, though its smaller barrier is near enough to zero for the method's error to change the type", "first_layer": {"material": "Al0.25Ga0.75N", "cell": "one special quasirandom structure of 32 atoms", "unstrained_a_by_Vegards_law_A": 3.162, "mean_strain_in_plane_percent": 0.83, "strain_along_growth_axis_percent": -0.52, "mean_tensile_stress_in_plane_GPa": 3.3, "mean_bond_lengths_A": {"Al–N": 1.901, "Ga–N": 1.952}, "band_gap_eV": {"HSE06": 3.619, "HSE06 with spin–orbit coupling": 3.62}, "HSE06_valleys_above_conduction_edge_eV": {"Γ": [0.0], "U": [1.88, 1.83, 1.87], "K": [2.56], "M": [2.9, 2.68, 2.88]}, "r2SCAN_splitting_of_top_two_valence_bands_by_strain_and_the_cells_low_symmetry_eV": 0.078, "structure_before_relaxing": {"cell_A": [[10.362, 0.0, 0.0], [0.0, 6.364, 0.0], [0.0, -3.182, 5.45]], "symbols": ["Al", "N", "Ga", "N", "Ga", "N", "Al", "N", "Ga", "N", "Ga", "N", "Ga", "N", "Ga", "N", "Ga", "N", "Ga", "N", "Ga", "N", "Ga", "N", "Al", "N", "Ga", "N", "Al", "N", "Ga", "N"], "positions_A": [[1.295, 0.0, 1.817], [3.238, 0.0, 1.817], [3.886, 1.591, 0.908], [0.648, 1.591, 0.908], [1.295, -1.591, 4.541], [3.238, -1.591, 4.541], [3.886, 0.0, 3.633], [0.648, 0.0, 3.633], [1.295, 3.182, 1.817], [3.238, 3.182, 1.817], [3.886, 4.773, 0.908], [0.648, 4.773, 0.908], [1.295, 1.591, 4.541], [3.238, 1.591, 4.541], [3.886, 3.182, 3.633], [0.648, 3.182, 3.633], [6.476, 0.0, 1.817], [8.419, 0.0, 1.817], [9.067, 1.591, 0.908], [5.829, 1.591, 0.908], [6.476, -1.591, 4.541], [8.419, -1.591, 4.541], [9.067, 0.0, 3.633], [5.829, 0.0, 3.633], [6.476, 3.182, 1.817], [8.419, 3.182, 1.817], [9.067, 4.773, 0.908], [5.829, 4.773, 0.908], [6.476, 1.591, 4.541], [8.419, 1.591, 4.541], [9.067, 3.182, 3.633], [5.829, 3.182, 3.633]]}, "structure_after_relaxing": {"cell_A": [[10.362, 0.0, 0.0], [0.0, 6.364, 0.0], [0.0, -3.182, 5.448]], "symbols": ["Al", "N", "Ga", "N", "Ga", "N", "Al", "N", "Ga", "N", "Ga", "N", "Ga", "N", "Ga", "N", "Ga", "N", "Ga", "N", "Ga", "N", "Ga", "N", "Al", "N", "Ga", "N", "Al", "N", "Ga", "N"], "positions_A": [[1.299, -0.002, 1.817], [3.214, -0.004, 1.849], [3.884, 1.586, 0.914], [0.673, 1.555, 0.934], [1.302, -1.59, 4.536], [3.271, -1.56, 4.512], [3.881, 0.002, 3.628], [0.667, 0.002, 3.599], [1.292, 3.184, 1.814], [3.243, 3.184, 1.812], [3.894, 4.776, 0.911], [0.664, 4.809, 0.931], [1.304, 1.589, 4.538], [3.265, 1.558, 4.515], [3.906, 3.179, 3.634], [0.641, 3.179, 3.64], [6.465, 0.0, 1.82], [8.416, 0.0, 1.811], [9.066, 1.593, 0.913], [5.843, 1.625, 0.935], [6.463, -1.582, 4.536], [8.422, -1.586, 4.534], [9.067, 0.007, 3.634], [5.787, 0.037, 3.655], [6.47, 3.184, 1.815], [8.374, 3.182, 1.806], [9.056, 4.771, 0.906], [5.864, 4.74, 0.897], [6.456, 1.585, 4.538], [8.363, 1.585, 4.534], [9.044, 3.175, 3.633], [5.874, 3.148, 3.619]]}}, "second_layer": {"material": "In0.3125Al0.625Ga0.0625N", "cell": "one special quasirandom structure of 32 atoms, and 12 random cells of 256 for its edges", "unstrained_a_by_Vegards_law_A": 3.245, "mean_strain_in_plane_percent": -1.31, "strain_along_growth_axis_percent": 0.86, "mean_tensile_stress_in_plane_GPa": -5.5, "mean_bond_lengths_A": {"Al–N": 1.903, "Ga–N": 1.986, "In–N": 2.103}, "band_gap_eV": {"HSE06": 3.133, "HSE06 with spin–orbit coupling": 3.133}, "standard_errors_of_the_random_cells_mean_eV": {"valence_edge": 0.026, "conduction_edge": 0.01, "gap": 0.034}, "small_cells_HSE06_valleys_above_its_own_conduction_edge_eV": {"Γ": [0.0], "U": [2.01, 2.12, 2.06], "M": [2.75, 3.03, 2.8], "K": [2.77]}, "small_cells_r2SCAN_splitting_of_top_two_valence_bands_by_strain_and_its_low_symmetry_eV": 0.181, "small_cells_own_highest_level_above_the_valence_edge_eV": 0.149, "structure_before_relaxing": {"cell_A": [[10.362, 0.0, 0.0], [0.0, 6.364, 0.0], [0.0, -3.182, 5.665]], "symbols": ["In", "N", "Al", "N", "Al", "N", "In", "N", "Al", "N", "Al", "N", "Al", "N", "Al", "N", "In", "N", "Al", "N", "Al", "N", "Ga", "N", "In", "N", "Al", "N", "In", "N", "Al", "N"], "positions_A": [[1.295, 0.0, 1.888], [3.238, 0.0, 1.888], [3.886, 1.591, 0.944], [0.648, 1.591, 0.944], [1.295, -1.591, 4.721], [3.238, -1.591, 4.721], [3.886, 0.0, 3.777], [0.648, 0.0, 3.777], [1.295, 3.182, 1.888], [3.238, 3.182, 1.888], [3.886, 4.773, 0.944], [0.648, 4.773, 0.944], [1.295, 1.591, 4.721], [3.238, 1.591, 4.721], [3.886, 3.182, 3.777], [0.648, 3.182, 3.777], [6.476, 0.0, 1.888], [8.419, 0.0, 1.888], [9.067, 1.591, 0.944], [5.829, 1.591, 0.944], [6.476, -1.591, 4.721], [8.419, -1.591, 4.721], [9.067, 0.0, 3.777], [5.829, 0.0, 3.777], [6.476, 3.182, 1.888], [8.419, 3.182, 1.888], [9.067, 4.773, 0.944], [5.829, 4.773, 0.944], [6.476, 1.591, 4.721], [8.419, 1.591, 4.721], [9.067, 3.182, 3.777], [5.829, 3.182, 3.777]]}, "structure_after_relaxing": {"cell_A": [[10.362, 0.0, 0.0], [0.0, 6.364, 0.0], [0.0, -3.182, 5.669]], "symbols": ["In", "N", "Al", "N", "Al", "N", "In", "N", "Al", "N", "Al", "N", "Al", "N", "Al", "N", "In", "N", "Al", "N", "Al", "N", "Ga", "N", "In", "N", "Al", "N", "In", "N", "Al", "N"], "positions_A": [[1.242, 0.021, 1.896], [3.351, 0.02, 1.764], [3.821, 1.601, 0.901], [0.61, 1.733, 0.846], [1.254, -1.604, 4.751], [3.112, -1.709, 4.82], [3.856, -0.012, 3.808], [0.688, -0.01, 3.934], [1.277, 3.174, 1.879], [3.198, 3.168, 1.909], [3.759, 4.768, 0.926], [0.669, 4.639, 0.87], [1.245, 1.604, 4.747], [3.129, 1.713, 4.803], [3.747, 3.199, 3.808], [0.684, 3.193, 3.758], [6.509, 0.005, 1.826], [8.68, -0.014, 1.852], [9.116, 1.609, 0.918], [5.705, 1.616, 0.74], [6.475, -1.614, 4.722], [8.421, -1.669, 4.764], [9.105, -0.034, 3.817], [5.971, -0.117, 3.817], [6.454, 3.177, 1.919], [8.61, 3.176, 1.918], [9.178, 4.735, 0.941], [5.598, 4.75, 0.91], [6.52, 1.645, 4.74], [8.651, 1.635, 4.769], [9.154, 3.188, 3.781], [5.641, 3.328, 3.846]]}}, "superlattice_before_relaxing": {"cell_A": [[10.362, 0.0, 0.0], [0.0, 6.364, 0.0], [0.0, 0.0, 22.234]], "symbols": ["Al", "N", "Ga", "N", "Ga", "N", "Al", "N", "Ga", "N", "Ga", "N", "Ga", "N", "Ga", "N", "Ga", "N", "Ga", "N", "Ga", "N", "Ga", "N", "Al", "N", "Ga", "N", "Al", "N", "Ga", "N", "Al", "N", "Ga", "N", "Ga", "N", "Al", "N", "Ga", "N", "Ga", "N", "Ga", "N", "Ga", "N", "Ga", "N", "Ga", "N", "Ga", "N", "Ga", "N", "Al", "N", "Ga", "N", "Al", "N", "Ga", "N", "In", "N", "Al", "N", "Al", "N", "In", "N", "Al", "N", "Al", "N", "Al", "N", "Al", "N", "In", "N", "Al", "N", "Al", "N", "Ga", "N", "In", "N", "Al", "N", "In", "N", "Al", "N", "In", "N", "Al", "N", "Al", "N", "In", "N", "Al", "N", "Al", "N", "Al", "N", "Al", "N", "In", "N", "Al", "N", "Al", "N", "Ga", "N", "In", "N", "Al", "N", "In", "N", "Al", "N"], "positions_A": [[1.299, 6.362, 1.817], [3.214, 6.36, 1.849], [3.884, 1.586, 0.914], [0.673, 1.555, 0.934], [1.302, 4.774, 4.536], [3.271, 4.804, 4.512], [3.881, 0.002, 3.628], [0.667, 0.002, 3.599], [1.292, 3.184, 1.814], [3.243, 3.184, 1.812], [3.894, 4.776, 0.911], [0.664, 4.809, 0.931], [1.304, 1.589, 4.538], [3.265, 1.558, 4.515], [3.906, 3.179, 3.634], [0.641, 3.179, 3.64], [6.465, 0.0, 1.82], [8.416, 0.0, 1.811], [9.066, 1.593, 0.913], [5.843, 1.625, 0.935], [6.463, 4.782, 4.536], [8.422, 4.778, 4.534], [9.067, 0.007, 3.634], [5.787, 0.037, 3.655], [6.47, 3.184, 1.815], [8.374, 3.182, 1.806], [9.056, 4.771, 0.906], [5.864, 4.74, 0.897], [6.456, 1.585, 4.538], [8.363, 1.585, 4.534], [9.044, 3.175, 3.633], [5.874, 3.148, 3.619], [1.299, 3.18, 7.265], [3.214, 3.178, 7.297], [3.884, 4.768, 6.362], [0.673, 4.737, 6.382], [1.302, 1.592, 9.984], [3.271, 1.622, 9.961], [3.881, 3.184, 9.076], [0.667, 3.184, 9.048], [1.292, 0.002, 7.262], [3.243, 0.002, 7.261], [3.894, 1.594, 6.36], [0.664, 1.627, 6.38], [1.304, 4.771, 9.987], [3.265, 4.74, 9.964], [3.906, 6.361, 9.082], [0.641, 6.361, 9.088], [6.465, 3.182, 7.268], [8.416, 3.182, 7.26], [9.066, 4.775, 6.362], [5.843, 4.807, 6.384], [6.463, 1.6, 9.984], [8.422, 1.596, 9.982], [9.067, 3.189, 9.083], [5.787, 3.219, 9.103], [6.47, 0.002, 7.263], [8.374, 6.364, 7.255], [9.056, 1.589, 6.354], [5.864, 1.558, 6.345], [6.456, 4.767, 9.986], [8.363, 4.767, 9.983], [9.044, 6.357, 9.081], [5.874, 6.33, 9.067], [1.242, 0.021, 12.793], [3.351, 0.02, 12.66], [3.821, 1.601, 11.797], [0.61, 1.733, 11.742], [1.254, 4.76, 15.647], [3.112, 4.655, 15.717], [3.856, 6.352, 14.704], [0.688, 6.354, 14.831], [1.277, 3.174, 12.775], [3.198, 3.168, 12.806], [3.759, 4.768, 11.822], [0.669, 4.639, 11.767], [1.245, 1.604, 15.643], [3.129, 1.713, 15.699], [3.747, 3.199, 14.704], [0.684, 3.193, 14.654], [6.509, 0.005, 12.723], [8.68, 6.35, 12.748], [9.116, 1.609, 11.814], [5.705, 1.616, 11.636], [6.475, 4.75, 15.618], [8.421, 4.695, 15.66], [9.105, 6.33, 14.714], [5.971, 6.247, 14.714], [6.454, 3.177, 12.815], [8.61, 3.176, 12.815], [9.178, 4.735, 11.837], [5.598, 4.75, 11.807], [6.52, 1.645, 15.637], [8.651, 1.635, 15.665], [9.154, 3.188, 14.677], [5.641, 3.328, 14.742], [1.242, 3.203, 18.462], [3.351, 3.202, 18.329], [3.821, 4.783, 17.466], [0.61, 4.915, 17.411], [1.254, 1.578, 21.316], [3.112, 1.473, 21.385], [3.856, 3.17, 20.373], [0.688, 3.172, 20.499], [1.277, 6.356, 18.444], [3.198, 6.35, 18.474], [3.759, 1.586, 17.491], [0.669, 1.457, 17.435], [1.245, 4.786, 21.312], [3.129, 4.895, 21.368], [3.747, 0.017, 20.373], [0.684, 0.011, 20.323], [6.509, 3.187, 18.391], [8.68, 3.168, 18.417], [9.116, 4.791, 17.483], [5.705, 4.798, 17.305], [6.475, 1.568, 21.287], [8.421, 1.513, 21.329], [9.105, 3.148, 20.383], [5.971, 3.065, 20.382], [6.454, 6.359, 18.484], [8.61, 6.358, 18.483], [9.178, 1.553, 17.506], [5.598, 1.568, 17.475], [6.52, 4.827, 21.306], [8.651, 4.817, 21.334], [9.154, 0.006, 20.346], [5.641, 0.146, 20.411]]}, "superlattice_after_relaxing": {"cell_A": [[10.362, 0.0, 0.0], [0.0, 6.364, 0.0], [0.0, 0.0, 22.234]], "symbols": ["Al", "N", "Ga", "N", "Ga", "N", "Al", "N", "Ga", "N", "Ga", "N", "Ga", "N", "Ga", "N", "Ga", "N", "Ga", "N", "Ga", "N", "Ga", "N", "Al", "N", "Ga", "N", "Al", "N", "Ga", "N", "Al", "N", "Ga", "N", "Ga", "N", "Al", "N", "Ga", "N", "Ga", "N", "Ga", "N", "Ga", "N", "Ga", "N", "Ga", "N", "Ga", "N", "Ga", "N", "Al", "N", "Ga", "N", "Al", "N", "Ga", "N", "In", "N", "Al", "N", "Al", "N", "In", "N", "Al", "N", "Al", "N", "Al", "N", "Al", "N", "In", "N", "Al", "N", "Al", "N", "Ga", "N", "In", "N", "Al", "N", "In", "N", "Al", "N", "In", "N", "Al", "N", "Al", "N", "In", "N", "Al", "N", "Al", "N", "Al", "N", "Al", "N", "In", "N", "Al", "N", "Al", "N", "Ga", "N", "In", "N", "Al", "N", "In", "N", "Al", "N"], "positions_A": [[1.284, 6.374, 1.813], [3.187, 6.384, 1.897], [3.868, 1.553, 0.895], [0.647, 1.528, 0.867], [1.286, 4.772, 4.521], [3.256, 4.799, 4.517], [3.863, 0.008, 3.655], [0.645, 0.002, 3.589], [1.276, 3.165, 1.765], [3.224, 3.163, 1.79], [3.815, 4.809, 0.937], [0.7, 4.828, 0.887], [1.285, 1.589, 4.53], [3.244, 1.562, 4.532], [3.885, 3.172, 3.628], [0.627, 3.176, 3.604], [6.439, 0.025, 1.88], [8.398, -0.009, 1.784], [9.047, 1.572, 0.846], [5.857, 1.623, 0.894], [6.445, 4.776, 4.532], [8.408, 4.772, 4.532], [9.052, 0.005, 3.625], [5.769, 0.052, 3.696], [6.444, 3.16, 1.853], [8.363, 3.18, 1.747], [9.111, 4.778, 0.878], [5.76, 4.743, 1.127], [6.446, 1.583, 4.564], [8.355, 1.585, 4.537], [9.028, 3.172, 3.607], [5.859, 3.125, 3.646], [1.283, 3.18, 7.25], [3.196, 3.18, 7.301], [3.868, 4.771, 6.373], [0.661, 4.742, 6.373], [1.292, 1.629, 9.988], [3.255, 1.646, 10.003], [3.866, 3.185, 9.077], [0.639, 3.182, 9.013], [1.274, 0.0, 7.284], [3.228, 0.001, 7.291], [3.877, 1.592, 6.376], [0.652, 1.62, 6.375], [1.291, 4.735, 9.984], [3.242, 4.718, 9.999], [3.888, 6.361, 9.127], [0.628, 6.363, 9.13], [6.454, 3.182, 7.241], [8.406, 3.181, 7.293], [9.056, 4.774, 6.376], [5.832, 4.81, 6.372], [6.445, 1.608, 9.936], [8.418, 1.603, 10.116], [9.049, 3.184, 9.134], [5.778, 3.215, 9.047], [6.459, 0.001, 7.25], [8.37, 6.362, 7.299], [9.048, 1.588, 6.373], [5.851, 1.554, 6.348], [6.44, 4.759, 9.922], [8.36, 4.758, 10.108], [9.024, 6.36, 9.155], [5.866, 6.333, 9.029], [1.253, -0.005, 12.782], [3.371, -0.002, 12.594], [3.834, 1.632, 11.808], [0.636, 1.752, 11.811], [1.278, 4.763, 15.655], [3.138, 4.666, 15.708], [3.868, 6.351, 14.663], [0.717, 6.356, 14.832], [1.298, 3.188, 12.817], [3.227, 3.189, 12.821], [3.844, 4.736, 11.793], [0.623, 4.611, 11.8], [1.272, 1.607, 15.644], [3.161, 1.709, 15.684], [3.777, 3.208, 14.707], [0.704, 3.198, 14.679], [6.535, -0.02, 12.666], [8.699, 6.359, 12.775], [9.136, 1.633, 11.886], [5.689, 1.618, 11.69], [6.493, 4.755, 15.617], [8.436, 4.703, 15.662], [9.125, 6.333, 14.72], [5.984, 6.235, 14.674], [6.47, 3.214, 12.779], [8.611, 3.182, 12.872], [9.123, 4.727, 11.867], [5.695, 4.752, 11.601], [6.527, 1.637, 15.618], [8.66, 1.635, 15.661], [9.168, 3.195, 14.7], [5.667, 3.338, 14.722], [1.253, 3.201, 18.48], [3.364, 3.202, 18.316], [3.846, 4.783, 17.455], [0.63, 4.908, 17.414], [1.258, 1.539, 21.307], [3.12, 1.452, 21.336], [3.851, 3.169, 20.366], [0.703, 3.171, 20.542], [1.299, 6.357, 18.423], [3.224, 6.352, 18.452], [3.79, 1.588, 17.478], [0.689, 1.464, 17.432], [1.254, 4.821, 21.305], [3.148, 4.914, 21.33], [3.773, 0.017, 20.335], [0.696, 0.009, 20.28], [6.517, 3.191, 18.439], [8.692, 3.17, 18.388], [9.131, 4.792, 17.465], [5.731, 4.796, 17.317], [6.49, 1.566, 21.335], [8.414, 1.507, 21.2], [9.113, 3.15, 20.338], [5.96, 3.076, 20.451], [6.471, 6.358, 18.512], [8.62, 6.361, 18.433], [9.192, 1.556, 17.484], [5.633, 1.572, 17.483], [6.518, 4.831, 21.406], [8.634, 4.826, 21.206], [9.164, 0.007, 20.268], [5.657, 0.138, 20.46]]}, "run_times": ["r²SCAN+rVV10 relaxation of the 32-atom cell in our DFT code (32 atoms): 20 s on 16 vCPUs (Intel Xeon).", "HSE06 levels of the 32-atom cell in our DFT code (32 atoms): 22 s on 16 vCPUs (AMD EPYC).", "r²SCAN+rVV10 relaxation of a random cell of 256 atoms in our DFT code, 12 runs (256 atoms): 119 to 338 s each on 32 vCPUs (AMD EPYC, Intel Xeon).", "HSE06 levels of a random cell of 256 atoms in our DFT code, 6 runs (256 atoms): 129 to 219 s each on 32 vCPUs (AMD EPYC, Intel Xeon).", "HSE06 levels of a random cell of 256 atoms in our DFT code, 6 runs (256 atoms): 14 to 17 s each on one H100."]}